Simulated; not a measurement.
{"formula": "VTe5", "space_group": "Cmcm", "property": "altermagnetism and spin splitting", "method": {"name": "r²SCAN+rVV10", "program": "dft", "known_error": "Its classing of a given order agreed with a second analysis for all 137 antiferromagnets in our tests, so it is as sure as the calculated order and structure."}, "notes": ["These values belong to the calculated collinear order, which may well not be the real one, and another order would have others.", "The values leave out spin–orbit coupling.", "The remaining notes are on the crystal's structure and ground state.", "r²SCAN+rVV10 can give a metal moments that are too large, or that the real one lacks, and can choose the wrong order."], "values": {"is_altermagnet": false, "largest_spin_moment_within_a_sphere_μB": 1.61}, "structure": {"cell": {"a": 3.93, "b": 14.374, "c": 13.433}, "sites": [["V", "4c", 0, 0.1874, 0.25], ["Te", "4c", 0, 0.8297, 0.25], ["Te", "8f", 0, 0.2896, 0.0701], ["Te", "8f", 0, 0.4246, 0.6509]], "relaxed_in": "r²SCAN+rVV10", "starting_structure": "a calculated one from the Open Quantum Materials Database"}, "ground_state": {"method": "r²SCAN+rVV10", "program": "dft", "energy_above_hull_meV_per_atom": 73, "magnetic_order": "antiferromagnetic"}, "notes_on_the_results": {"notes": ["In the calculated order, spins are parallel out to 3.93 Å, and opposed in all of the V–V pairs at 7.23 Å and in all at 7.45 Å. The real crystal's pattern can be another.", "It isn't an altermagnet, since a translation takes one spin's atoms to the other's, which makes the two spins' bands the same at every k-point. None of the orders that were searched is one."]}}